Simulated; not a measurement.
{"formula": "Sm2TbYN4", "space_group": "P2/m", "property": "effective masses", "method": {"name": "r²SCAN without spin–orbit coupling or phonons, as the bare bands' conductivity masses, averaged over each edge's carriers at 300 K", "program": "Our DFT code and BoltzTraP2 26.3.1"}, "notes": ["A carrier's mass is the harmonic mean over directions.", "The distance to the next band is the least at one k-point, among the states within 0.1 eV of the edge.", "Real 4f levels, which are left out, can lie within the gap, and then take the place of a band edge.", "Coordinates of k are in the reciprocal axes of the conventional cell.", "The remaining notes are on the crystal's structure and ground state.", "Sm and Tb are calculated as trivalent, with their 4f electrons held in the core, so those moments and levels are left out. Their PAW files are pslibrary's, regenerated with an added f projector that was set by agreement with VASP.", "Sm's empty 4f level may really lie below the conduction band, and narrow the gap."], "caution": "Some of these results are doubtful; see the notes after them.", "values": {"electron_mass_mₑ": 0.17, "electron_masses_by_direction_mₑ": {"along b": 0.16, "at 7° from [10−1]": 0.17, "at 7° from [101]": 0.18}, "electron_density_of_states_mass_mₑ": 0.5, "effective_density_of_conduction_states_at_300_K_per_cm3": 8.9e+18, "conduction_bottom_at": "zone-boundary point k = (0.5, 0.5, −0.5)", "distance_to_the_next_conduction_band_eV": 0.0, "hole_mass_mₑ": 0.49, "hole_masses_by_direction_mₑ": {"along b": 0.47, "at 18° from the normal to the bc plane": 0.49, "at 18° from c": 0.51}, "hole_density_of_states_mass_mₑ": 1.1, "effective_density_of_valence_states_at_300_K_per_cm3": 2.8e+19, "valence_top_at": "Γ", "distance_to_the_next_valence_band_eV": 0.0}, "structure": {"cell": {"a": 6.102, "b": 3.523, "c": 6.105, "beta": 109.46}, "sites": [["Sm", "1a", 0, 0, 0], ["Sm", "1e", 0.5, 0.5, 0], ["Tb", "1f", 0, 0.5, 0.5], ["Y", "1g", 0.5, 0, 0.5], ["N", "2m", 0.2485, 0, 0.7441], ["N", "2n", 0.2525, 0.5, 0.2562]], "relaxed_in": "r²SCAN", "starting_structure": "a calculated one from the Alexandria database"}, "ground_state": {"method": "r²SCAN", "program": "our DFT code", "energy_above_hull_meV_per_atom": 7, "magnetic_order_without_4f_moments": "none"}, "notes_on_the_results": {"notes": ["The conduction band comes within 0.02 eV of its bottom at Γ too.", "Two bands meet at the conduction bottom, to within 5 meV.", "The gap of these bands, 0.29 eV, is well under HSE06's, 0.77, so a light band's mass is probably too light.", "The remaining notes are on the crystal's structure and ground state.", "In r²SCAN, a gap as narrow as this crystal's is often half the real one, or less."], "on_the_method": {"known_error": "These bands' gap is far from HSE06's, which our tests don't cover, and a light band's mass can then be off by a factor of two or more."}}, "run_times": {"this_property": ["Our DFT code, r²SCAN single point with band energies (8 atoms, 200 k-points, bands at 126 k-points): 16 s on 4 vCPUs (Intel Xeon).", "Our DFT code, r²SCAN single point with band energies, 4 runs (8 atoms, 200 k-points): from 6 s (bands at 284 k-points) to 11 s (bands at 320 k-points) on 16 vCPUs (Intel Xeon), summing to 34 s.", "BoltzTraP2, band interpolation and Boltzmann transport (8 atoms, 7 bands, 643 irreducible k-points): 13 s on 4 vCPUs (AMD EPYC).", "Together these used 11 vCPU-minutes."]}}